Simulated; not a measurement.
{"material": "amorphous SiO₂/largely crystalline HfO₂ with an oxide layer of 50% In and 50% Nb", "family": "dipole layers between amorphous silica and largely crystalline hafnia", "design": {"dopant": "Nb", "codopant": "In", "share": 50}, "added_cations_1e14_per_cm2": {"In": 3.63, "Nb": 3.63}, "method": "Learned potentials made this structure. NEP89 quenched the two films, and PET-MAD relaxed them, and then, with every mass set to 25 u, melted the middle of the stack at 5000 K, held it at 3200 K for 4.5 ps, cooled it to 1400 K in 9 ps and then to 100 K, and relaxed it. r²SCAN at 500 eV (PAW, Γ point, dipole correction) then relaxed it for up to 12 steps, towards 0.12 eV/Å. Atoms tagged 0 stayed where the potentials put them, and those tagged 2 moved as one body. The undoped stacks' and crystalline oxides' values were calculated beforehand in the DFT code, with the same PAW files. A threshold shift is the vacuum step of a blank, which is the same stack with a layer of HfO₂, less this stack's.", "check_against_measurements": "This method missed its check: for six elements, differences between mean shifts were 0.32 V off, where 0.25 was allowed and predicting no change gives 0.44. That supports a large change's direction, and not its size. The other quantities are unchecked. No measured shift was compared for In. No measured shift was compared for Nb.", "limits": "There is no silicon channel, gate metal or fixed charge, and the layer was put at the interface by hand. The potentials have no explicit long-range electrostatics. PET-MAD's energies favour large dipoles more than r²SCAN's do, so it probably exaggerates differences between layers. The slab's free faces can set its gap. The melt's height is fixed by an assumed volume for each oxide, which the added thickness mostly repeats.", "note": "This is one small glass. Its step scatters from glass to glass by 0.6 to 1.2 V, depending on the layer, so only the mean of many is a prediction. A state's shares are as the DFT code divides it among the atoms, and another division would give other shares.", "zero_of_the_shifts": "The blank only adds HfO₂ to HfO₂, which should shift nothing, yet its vacuum step lies 0.26 ± 0.05 V from that of the stack with no layer, for an unknown cause. So the zero of these shifts is unsure by about that much, and those from the blank were mostly more negative than the measured ones. This layer's mean shift is negative from the blank and positive from the stack with no layer, so the calculation doesn't show which way it moves a threshold.", "threshold_shift_of_all_cells_V": {"mean": -0.036, "standard_error": 0.068, "cells": 126, "mean_from_the_stack_with_no_layer": 0.229}, "r2SCAN": {"vacuum_step_hafnia_less_silica_eV": -1.015, "slab_gap_eV": 2.451, "highest_filled_state_shares": {"O": 0.94, "Si": 0.0, "Hf": 0.06, "Nb": 0.0, "In": 0.0}, "lowest_empty_state_shares": {"O": 0.33, "Si": 0.01, "Hf": 0.04, "Nb": 0.6, "In": 0.02}, "threshold_shift_V": -1.37, "largest_force_left_eV_per_angstrom": 0.395, "dopants": {"In": {"effective_coordination_number": 4.66, "oxygen_bond_angstrom": 2.104, "share_of_its_oxygens_on_Si": 0.57, "share_of_its_oxygens_on_Hf": 0.21}, "Nb": {"effective_coordination_number": 4.41, "oxygen_bond_angstrom": 1.911, "share_of_its_oxygens_on_Si": 0.22, "share_of_its_oxygens_on_Hf": 0.56}}, "Si_O_Si_bridges": 39, "oxygens_on_one_Si": 18, "O_O_bonds": 0}, "structure_from_the_learned_potentials": {"cell_angstrom": [10.5, 10.5, 29.0], "elements": "O Si Si Si O O O Si O O O Si Si O Si O Si Si Si O Si O O Si O O O Si Si O O O O O Si O O Si O O Si O O O O Si O O Si O O O O Si O Si O O O Si Si O O Si O O O O O O O O Hf O O Hf O O O O Hf O O Hf Hf O Hf O O O Hf O Hf O O O O O Hf O Hf O O O Hf O O Hf O O Hf Hf O O Hf O O O O Hf Hf O O O O Hf O Hf O O Hf O O O Hf O O O Hf O Hf O O Hf Nb O O O In O O In O Nb O O Nb Nb O O O O O O O O In In", "tags": "111000111110010001101110010110011100010110000011001010110000011100100001212122111212211222111112212121112212111121222211221111222212112222221121111111111111111111111111", "positions_angstrom": [[2.657, 5.816, 10.856], [3.854, 4.777, 11.113], [6.404, 7.407, 9.096], [1.159, 3.825, 5.856], [6.919, 7.622, 5.872], [6.469, 1.469, 6.093], [10.075, 4.028, 9.736], [9.362, 2.683, 10.344], [1.99, 0.383, 18.084], [7.701, 10.423, 11.041], [2.167, 10.239, 13.027], [8.874, 3.632, 6.181], [10.361, 4.846, 8.357], [3.502, 8.014, 12.816], [3.841, 4.795, 5.66], [1.033, 4.197, 7.443], [7.846, 0.888, 6.77], [7.228, 0.955, 9.864], [4.684, 9.95, 9.746], [4.77, 3.497, 5.261], [8.373, 5.165, 14.35], [9.885, 1.323, 9.649], [7.414, 4.336, 15.412], [8.081, 8.376, 6.755], [1.217, 0.791, 8.093], [8.185, 8.61, 17.041], [1.856, 8.238, 7.273], [2.417, 6.993, 16.894], [0.368, 0.075, 9.281], [8.982, 2.022, 6.475], [10.392, 9.069, 8.725], [3.517, 3.703, 12.323], [5.468, 8.532, 9.796], [6.324, 7.621, 12.898], [2.26, 1.358, 6.99], [3.602, 4.779, 7.259], [3.718, 9.927, 8.483], [7.598, 2.932, 16.215], [2.317, 4.683, 5.067], [7.736, 2.487, 10.22], [3.589, 9.634, 12.608], [7.567, 8.204, 8.315], [1.594, 2.268, 5.841], [10.159, 4.002, 5.23], [4.715, 6.122, 5.338], [6.066, 3.047, 6.144], [5.208, 5.483, 11.68], [5.613, 0.776, 9.741], [0.318, 7.854, 7.749], [0.245, 6.421, 8.522], [0.964, 10.28, 10.759], [8.157, 9.908, 6.214], [3.301, 0.717, 15.088], [4.162, 3.597, 8.201], [9.696, 2.758, 11.929], [6.578, 6.274, 11.959], [7.372, 3.883, 5.62], [3.384, 2.216, 7.802], [7.768, 0.681, 8.356], [3.17, 9.232, 7.107], [5.41, 7.195, 6.348], [4.128, 3.942, 9.76], [7.052, 6.627, 10.404], [0.713, 9.949, 12.348], [5.585, 6.609, 7.863], [2.811, 0.039, 6.214], [3.81, 10.03, 11.077], [9.612, 7.793, 6.628], [8.996, 4.578, 7.504], [4.389, 8.449, 6.416], [5.712, 3.369, 7.716], [9.553, 6.654, 18.278], [4.154, 0.03, 23.504], [1.369, 2.683, 13.788], [5.626, 0.031, 22.119], [9.857, 7.497, 16.496], [2.861, 8.787, 23.876], [8.146, 7.029, 21.925], [7.007, 1.797, 20.197], [7.012, 8.855, 20.111], [8.813, 10.342, 16.221], [8.149, 3.53, 21.926], [9.421, 5.434, 20.336], [4.154, 3.53, 23.507], [6.738, 5.283, 22.41], [4.187, 5.152, 20.363], [0.433, 1.696, 18.707], [5.621, 7.031, 22.117], [0.055, 1.78, 23.927], [0.054, 8.781, 23.929], [5.873, 1.924, 18.502], [1.568, 5.415, 20.205], [8.588, 3.683, 19.837], [9.517, 1.789, 20.14], [1.221, 5.897, 16.348], [2.9, 0.031, 21.918], [5.302, 8.779, 23.932], [1.759, 8.836, 20.29], [9.406, 3.53, 23.507], [10.281, 9.267, 15.678], [1.487, 5.285, 22.405], [9.53, 8.566, 20.026], [4.852, 3.655, 18.349], [7.611, 3.15, 17.876], [1.491, 1.782, 22.404], [0.37, 7.034, 22.114], [0.325, 8.373, 12.442], [6.741, 1.78, 22.412], [1.749, 1.695, 20.304], [7.393, 10.257, 14.659], [3.013, 10.393, 19.79], [8.152, 6.975, 19.777], [5.626, 3.531, 22.12], [1.336, 7.769, 17.852], [1.49, 8.783, 22.402], [0.375, 0.032, 22.113], [0.052, 5.282, 23.93], [5.299, 5.282, 23.933], [9.642, 4.158, 14.214], [3.272, 3.419, 19.927], [9.404, 7.031, 23.506], [8.152, 0.024, 21.926], [4.408, 0.947, 17.398], [2.187, 3.173, 18.239], [4.293, 1.641, 19.901], [8.461, 10.404, 19.823], [2.898, 3.533, 21.923], [9.408, 0.028, 23.506], [8.112, 5.283, 23.88], [8.115, 1.783, 23.881], [0.996, 3.998, 16.914], [2.858, 5.287, 23.876], [8.8, 2.0, 15.542], [6.933, 5.153, 20.055], [6.739, 8.781, 22.41], [2.894, 7.04, 21.92], [0.373, 3.533, 22.114], [2.862, 1.784, 23.875], [4.151, 7.032, 23.505], [5.302, 1.78, 23.932], [0.666, 7.098, 19.701], [2.838, 3.421, 15.821], [8.112, 8.78, 23.883], [5.153, 5.531, 18.811], [10.155, 2.34, 13.697], [6.234, 2.054, 16.174], [0.779, 1.988, 16.477], [4.965, 10.036, 13.422], [1.75, 6.978, 12.229], [1.688, 5.469, 13.651], [9.594, 0.292, 18.104], [7.011, 9.619, 12.746], [3.628, 6.276, 17.695], [6.064, 8.873, 18.04], [4.352, 5.456, 14.468], [8.893, 6.505, 15.072], [2.988, 4.294, 14.043], [2.761, 1.51, 16.577], [10.134, 3.602, 18.31], [4.518, 9.216, 18.981], [10.164, 0.423, 13.16], [7.635, 5.412, 12.89], [6.51, 7.046, 18.349], [5.471, 8.801, 16.209], [2.921, 7.852, 15.658], [6.986, 0.101, 18.12], [4.627, 7.526, 14.568], [5.415, 0.314, 15.369]]}, "structure_after_r2SCAN": {"cell_angstrom": [10.5, 10.5, 29.0], "elements": "O Si Si Si O O O Si O O O Si Si O Si O Si Si Si O Si O O Si O O O Si Si O O O O O Si O O Si O O Si O O O O Si O O Si O O O O Si O Si O O O Si Si O O Si O O O O O O O O Hf O O Hf O O O O Hf O O Hf Hf O Hf O O O Hf O Hf O O O O O Hf O Hf O O O Hf O O Hf O O Hf Hf O O Hf O O O O Hf Hf O O O O Hf O Hf O O Hf O O O Hf O O O Hf O Hf O O Hf Nb O O O In O O In O Nb O O Nb Nb O O O O O O O O In In", "tags": "111000111110010001101110010110011100010110000011001010110000011100100001212122111212211222111112212121112212111121222211221111222212112222221121111111111111111111111111", "positions_angstrom": [[2.729, 5.747, 10.71], [3.925, 4.735, 11.046], [6.397, 7.42, 9.082], [1.159, 3.825, 5.856], [6.919, 7.622, 5.872], [6.469, 1.469, 6.093], [10.08, 4.03, 9.747], [9.317, 2.71, 10.374], [1.666, 0.459, 17.614], [7.669, 10.458, 10.996], [2.091, 10.046, 13.022], [8.874, 3.632, 6.181], [10.361, 4.846, 8.357], [3.464, 7.894, 12.47], [3.841, 4.795, 5.66], [1.033, 4.197, 7.443], [7.846, 0.888, 6.77], [7.204, 0.996, 9.835], [4.687, 9.984, 9.729], [4.77, 3.497, 5.261], [8.405, 5.104, 14.189], [9.905, 1.336, 9.73], [7.281, 4.365, 15.123], [8.081, 8.376, 6.755], [1.217, 0.791, 8.093], [8.033, 8.606, 16.758], [1.856, 8.238, 7.273], [2.226, 7.022, 16.516], [0.362, 0.088, 9.275], [8.982, 2.022, 6.475], [10.392, 9.069, 8.725], [3.612, 3.627, 12.208], [5.49, 8.565, 9.819], [6.372, 7.499, 12.818], [2.26, 1.358, 6.99], [3.602, 4.779, 7.259], [3.718, 9.927, 8.483], [7.285, 2.964, 15.954], [2.317, 4.683, 5.067], [7.704, 2.532, 10.132], [3.489, 9.52, 12.45], [7.567, 8.204, 8.315], [1.594, 2.268, 5.841], [10.159, 4.002, 5.23], [4.715, 6.122, 5.338], [6.066, 3.047, 6.144], [5.288, 5.414, 11.599], [5.596, 0.814, 9.697], [0.318, 7.854, 7.749], [0.245, 6.421, 8.522], [1.033, 10.249, 10.704], [8.157, 9.908, 6.214], [3.289, 1.241, 14.647], [4.162, 3.597, 8.201], [9.45, 2.81, 11.993], [6.662, 6.185, 11.858], [7.372, 3.883, 5.62], [3.384, 2.216, 7.802], [7.768, 0.681, 8.356], [3.17, 9.232, 7.107], [5.41, 7.195, 6.348], [4.206, 3.863, 9.743], [7.092, 6.606, 10.321], [0.673, 9.843, 12.246], [5.585, 6.609, 7.863], [2.811, 0.039, 6.214], [3.756, 10.136, 11.011], [9.612, 7.793, 6.628], [8.996, 4.578, 7.504], [4.389, 8.449, 6.416], [5.712, 3.369, 7.716], [9.399, 6.666, 17.91], [3.835, 0.024, 23.056], [1.359, 2.691, 13.302], [5.307, 0.025, 21.671], [9.75, 7.589, 16.18], [2.542, 8.782, 23.428], [7.827, 7.023, 21.476], [6.664, 1.713, 19.789], [6.728, 8.872, 19.68], [8.573, 10.347, 15.922], [7.83, 3.524, 21.478], [9.158, 5.439, 19.917], [3.835, 3.525, 23.058], [6.419, 5.277, 21.962], [3.908, 5.179, 19.901], [0.111, 1.772, 18.291], [5.302, 7.026, 21.668], [-0.264, 1.774, 23.479], [-0.265, 8.776, 23.481], [5.472, 1.925, 18.155], [1.314, 5.303, 19.716], [8.289, 3.725, 19.42], [9.197, 1.856, 19.716], [1.025, 5.916, 16.073], [2.582, 0.026, 21.47], [4.983, 8.773, 23.484], [1.457, 8.854, 19.85], [9.087, 3.524, 23.059], [10.076, 9.345, 15.319], [1.168, 5.279, 21.957], [9.248, 8.57, 19.636], [4.41, 3.644, 17.882], [7.187, 3.245, 17.596], [1.172, 1.776, 21.955], [0.051, 7.028, 21.666], [0.222, 8.286, 12.234], [6.422, 1.775, 21.964], [1.382, 1.716, 19.866], [7.183, 10.309, 14.41], [2.687, 10.441, 19.335], [7.923, 7.001, 19.341], [5.307, 3.526, 21.671], [1.158, 7.838, 17.465], [1.171, 8.777, 21.954], [0.056, 0.026, 21.665], [-0.266, 5.276, 23.481], [4.98, 5.276, 23.484], [9.727, 4.106, 14.418], [2.799, 3.58, 19.433], [9.085, 7.025, 23.058], [7.833, 0.019, 21.478], [4.113, 0.819, 17.026], [1.72, 3.106, 17.713], [3.882, 1.718, 19.467], [8.161, 10.444, 19.414], [2.58, 3.527, 21.474], [9.09, 0.022, 23.057], [7.793, 5.277, 23.432], [7.796, 1.777, 23.433], [0.479, 4.034, 16.242], [2.54, 5.281, 23.428], [8.468, 1.98, 15.415], [6.652, 5.159, 19.662], [6.42, 8.775, 21.961], [2.575, 7.034, 21.472], [0.054, 3.527, 21.666], [2.543, 1.778, 23.427], [3.832, 7.027, 23.056], [4.984, 1.775, 23.484], [0.437, 7.087, 19.295], [2.501, 3.581, 15.551], [7.793, 8.774, 23.434], [4.949, 5.47, 18.385], [10.232, 2.195, 13.63], [5.868, 2.19, 15.833], [0.523, 1.936, 15.708], [4.839, 9.81, 13.317], [1.669, 6.916, 11.967], [1.616, 5.439, 13.397], [9.361, 0.29, 17.768], [6.901, 9.5, 12.572], [3.472, 6.382, 17.31], [5.77, 8.879, 17.749], [4.304, 5.452, 14.31], [8.855, 6.506, 14.795], [2.948, 4.309, 13.831], [2.512, 1.657, 16.22], [9.75, 3.603, 17.751], [4.213, 9.217, 18.671], [10.137, 0.367, 12.995], [7.796, 5.303, 12.668], [6.266, 7.044, 17.956], [5.244, 8.799, 15.917], [2.683, 7.826, 15.221], [6.696, 0.126, 17.698], [4.531, 7.505, 14.331], [5.211, 0.354, 15.118]]}, "run_times": ["melt and quench of 2 cells with the learned potential PET-MAD, 64 runs (168 atoms): 4,223 to 6,777 s each on 4 vCPUs (AMD EPYC).", "r²SCAN relaxation, 127 runs (168 atoms): 143 to 1,041 s each on 16 vCPUs (AMD EPYC, Intel Xeon).", "HSE06 single point, 4 runs (168 atoms): 606 to 761 s each on 16 vCPUs (AMD EPYC, Intel Xeon)."]}